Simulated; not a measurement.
{"formula": "AuScS2", "space_group": "R-3m", "property": "band gap under pressure", "method": {"name": "r²SCAN, from cells of slightly less and more volume with the shape and atoms relaxed, at 0 K", "program": "dft", "known_error": "In our tests of r²SCAN on nine mostly stiff crystals without moments, the gap's dE/d ln V was on average 1.0 eV from the measured one and its dE/dP 7 meV per GPa, though a soft crystal's error per GPa can be many times that."}, "notes": ["The slopes leave out spin–orbit coupling, which can change them.", "The remaining notes are on the crystal's structure and ground state.", "The gap in r²SCAN is typically 20 to 30% too narrow, by our tests.", "With spin–orbit coupling a gap in r²SCAN is usually too narrow, so it needn't be nearer the real one than the gap without."], "caution": "Some of these results are doubtful; see the notes after them.", "values": {"gap_slope_with_pressure_meV_per_GPa": null, "gap_slope_with_log_volume_eV": null, "least_direct_gap_slope_with_log_volume_eV": -0.37, "hydrostatic_bulk_modulus_GPa": 59.5}, "structure": {"cell": {"a": 3.793, "c": 21.913}, "sites": [["Au", "3a", 0, 0, 0], ["Sc", "3b", 0, 0, 0.5], ["S", "6c", 0, 0, 0.1044]], "relaxed_in": "r²SCAN", "starting_structure": "a calculated one, made by putting other elements into a structure from the Materials Project or the Crystallography Open Database and relaxing it with the learned potential PET-OMat"}, "ground_state": {"method": "r²SCAN", "program": "dft", "energy_above_hull_meV_per_atom": 24, "band_gap_eV": 1.41, "band_gap_with_spin_orbit_eV": 1.27, "magnetic_order": "none"}, "notes_on_the_results": {"notes": ["With 2% less and more volume (steps of 0.02 in ln V), and the shape and atoms relaxed, the pressure changes by +1.23 and −1.15 GPa, which is a bulk modulus of 59.5 GPa. Each 1% of volume changes a by 0.50% and c by 0.00%.", "The r²SCAN gap changes by −92 meV when squeezed and by +64 meV when stretched. Those make no single slope, as the bottom of the conduction bands moves to another k-point when stretched. The squeezed side alone gives a dE/d ln V of 4.60 eV and the stretched side 3.21, and neither counts as a result.", "The least direct gap changes by +6 meV when squeezed and by −8 meV when stretched, so its dE/d ln V is −0.37 eV and its dE/dP is 6.2 meV per GPa.", "A slope of under 1 eV in the volume is within the method's error, so even its sign is unsure."]}, "run_times": {"this_property": ["r²SCAN relaxation in a fixed cell, 5 runs (4 atoms, 400 k-points): from 7 s (2 steps) to 11 s (3 steps) on 4 vCPUs (Intel Xeon), summing to 46 s.", "r²SCAN single point with band energies, 3 runs (4 atoms, 108 k-points): from 4 s (bands at 46 k-points) to 5 s (bands at 35 k-points) on 4 vCPUs (Intel Xeon), summing to 13 s.", "Together these used 3.9 vCPU-minutes."]}}